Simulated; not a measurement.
{"formula": "YAl3(BO3)4", "space_group": "R32", "property": "sound speeds, the Debye temperature, and rough estimates of the thermal conductivity", "method": {"name": "Christoffel's equation for sound, starting from the crystal as relaxed in BEEF-vdW", "program": "VASP 6.6.1", "run_in": "BEEF-vdW", "by_quantity": ["Debye temperature, longitudinal speed of sound, transverse speed of sound: BEEF-vdW, from the elastic constants"], "in_general": "The elastic constants, from strained cells in the ground state's own method, give the speeds and the Debye temperature. Cahill's model gives the conductivity of a glass, and Slack's formula a rough one for the crystal, with no scattering calculated and the anharmonicity guessed from Poisson's ratio. In our test on 51 measured crystals, with r²SCAN's elastic constants, Slack's was typically off by a factor of 2.6, either way. The ground state's own program gives the stresses. Our own scripts fit the elastic constants to them, and apply the published formulas."}, "values": {"longitudinal_sound_speed_of_a_polycrystal_in_km/s": 9.04, "shear_sound_speed_of_a_polycrystal_in_km/s": 4.82, "Debye_mean_of_the_sound_speeds_in_km/s": 5.33, "highest_sound_speed_in_any_direction_in_km/s": 10.21, "lowest_sound_speed_in_any_direction_in_km/s": 4.08, "acoustic_impedance_of_a_polycrystal_in_MRayl": 32.8, "Debye_temperature_from_the_elastic_constants_in_K": 755, "least_lattice_thermal_conductivity_at_300_K_by_Cahill's_model_in_W/(m_K)": 1.6, "lattice_thermal_conductivity_at_300_K_by_Slack's_formula_in_W/(m_K)": 8.1}, "structure": {"cell": {"a": 9.363, "c": 7.33}, "sites": [["Y", "3a", 0, 0, 0], ["Al", "9d", 0.4451, 0, 0], ["B", "3b", 0, 0, 0.5], ["B", "9e", 0.5564, 0, 0.5], ["O", "9e", 0.1484, 0, 0.5], ["O", "9e", 0.4083, 0, 0.5], ["O", "18f", 0.0321, 0.8158, 0.1879]], "relaxed_in": "BEEF-vdW", "starting_structure": "a calculated one from the Materials Project"}, "notes_on_the_results": {"notes": ["Sound, from the elastic constants by VASP's BEEF-vdW: in a polycrystal 9.04 km/s lengthwise and 4.82 in shear, from a bulk modulus of 184 GPa, a shear modulus of 84.1 GPa and a density of 3.63 g/cm³. Its acoustic impedance is 32.8 MRayl.", "The three waves' speeds in km/s are 10.17, 5.22 and 4.08 along a; 8.32, 4.36 and 4.36 along c. Over all directions they range from 4.08 to 10.21.", "Debye temperature: 755 K, from a mean speed of 5.33 km/s, which is over the single crystal's directions and weights the slowest waves most.", "Cahill's model gives 1.60 W/(m K) at 300 K for the conductivity that its lattice would have as a glass, which is roughly the least that it could have.", "Slack's formula gives 8.1 W/(m K) at 300 K, for 20 atoms in the primitive cell and a Grüneisen parameter of 1.78, which is only guessed from Poisson's ratio, 0.30. No scattering of phonons was calculated."]}, "run_times": {"this_calculation": ["The learned potential PET-OMat, finite-difference Hessian to precondition DFT's relaxation, 5 runs (20 atoms): 9 to 12 s each on 4 vCPUs (Intel Xeon), summing to 55 s.", "VASP, BEEF-vdW relaxation in a fixed cell for the elastic constants, 5 runs (20 atoms, 100 k-points): from 49 s (2 steps) to 5.2 min (6 steps) on 32 vCPUs, summing to 15 min.", "Together these used 7.9 vCPU-hours."]}}